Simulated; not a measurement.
{"formula": "C12H8N2O4Se", "space_group": "C2/c", "property": "relaxed structure and formation energy", "method": {"name": "r²SCAN+rVV10", "program": "dft", "known_error": "On molecular and organic crystals with hydrogen in our tests, none with a Hubbard U, it put 14 formation energies 0.1 eV per atom below their measured enthalpies, and made volumes 5% too small, on average. Its competing phases and elements may have used any of our builds. Put on one zero, their energies agreed within 0.13 meV per atom in nine of ten, but about one magnetic run in fifty ended in another state."}, "notes": ["The hull is built from a list of measured and predicted phases of these elements, in the same method. Most of those were relaxed by a learned potential and then loosely by DFT, which in a few left the potential's cell as it was.", "The formation energy leaves out zero-point energy, which matters with so much hydrogen.", "The cohesive energy is relative to free atoms, and not to free molecules.", "An organic compound can lie far above the hull and still keep, since its bonds change only over high barriers.", "The groups are judged by their atoms' distances, and leave out bonds to metals.", "A label such as C1 counts that element's sites, in the structure's order.", "The formation energy is relative to graphite, H₂ molecules, O₂ molecules, N₂ molecules and trigonal Se.", "Our list of phases has no other structure of this formula, so none was compared."], "caution": "Some of these results are doubtful; see the notes after them.", "structure": {"cell": {"a": 7.058, "b": 14.089, "c": 11.348, "beta": 99.61}, "sites": [["C", "8f", 0.0881, 0.1538, 0.01], ["C", "8f", 0.1494, 0.1784, 0.1291], ["C", "8f", 0.1507, 0.0719, 0.9603], ["C", "8f", 0.1624, 0.4648, 0.8478], ["C", "8f", 0.2223, 0.4874, 0.968], ["C", "8f", 0.2272, 0.3821, 0.7992], ["H", "8f", 0.0991, 0.2432, 0.1646], ["H", "8f", 0.1016, 0.0559, 0.8669], ["H", "8f", 0.1698, 0.449, 0.5053], ["H", "8f", 0.1819, 0.3643, 0.7059], ["O", "8f", 0.0754, 0.2948, 0.525], ["O", "8f", 0.1339, 0.184, 0.6588], ["N", "8f", 0.0489, 0.2148, 0.5631], ["Se", "4e", 0, 0.4475, 0.25]], "relaxed_in": "r²SCAN+rVV10", "before_relaxation": {"source": "a measured one from the Crystallography Open Database", "space_group": "C2/c", "cell": {"a": 7.207, "b": 14.176, "c": 11.686, "beta": 101.87}, "sites": [["C", "8f", 0.0886, 0.1529, 0.0114], ["C", "8f", 0.1453, 0.1746, 0.1281], ["C", "8f", 0.1536, 0.0737, 0.9622], ["C", "8f", 0.1638, 0.4655, 0.8474], ["C", "8f", 0.2197, 0.4851, 0.9653], ["C", "8f", 0.232, 0.3853, 0.7999], ["H", "8f", 0.1006, 0.2303, 0.1588], ["H", "8f", 0.1127, 0.0601, 0.8813], ["H", "8f", 0.1711, 0.4608, 0.497], ["H", "8f", 0.1942, 0.3721, 0.7188], ["O", "8f", 0.0748, 0.2936, 0.5258], ["O", "8f", 0.1302, 0.1852, 0.6589], ["N", "8f", 0.0486, 0.2146, 0.5636], ["Se", "4e", 0, 0.4472, 0.25]]}}, "values": {"formation_energy_eV_per_atom": -0.023, "energy_above_hull_meV_per_atom": 483, "cohesive_energy_eV_per_atom": 5.02, "band_gap_eV": 1.73, "gap_is_direct": true, "least_direct_gap_eV": 1.73, "density_g_per_cm3": 1.93, "volume_Å3_per_atom": 10.3, "magnetic_order": "none", "covalent_groups_of_non_metals_per_formula_unit": {"C12H8N2O4Se": 1}, "dimensions_of_bonding": 0, "is_polar": false, "nearest_neighbours_Å": {"C–H": 1.08, "O–N": 1.23, "C–C": 1.38, "C–Se": 1.91}, "neighbours": {"C1": "2 C at 1.39 Å and 1 N at 1.45 Å", "C2, C3, C5 and C6": "1 H at 1.08 Å and 2 C at 1.38 to 1.40 Å (C–C–C 119 to 120°)", "C4": "2 C at 1.40 Å (121° apart) and 1 Se at 1.91 Å", "H1, H2, H3 and H4": "1 C at 1.08 Å", "O1 and O2": "1 N at 1.23 Å", "N": "2 O at 1.23 Å (124° apart) and 1 C at 1.45 Å", "Se": "2 C at 1.91 Å (99° apart)"}, "lowest_mixture_of_other_formulas": [{"formula": "C", "share_of_atoms": 0.389}, {"formula": "NH4HCO3", "space_group": "Pccn", "share_of_atoms": 0.37, "formation_energy_eV_per_atom": -0.965, "structure_is_from": "the Materials Project"}, {"formula": "NH4CH2O2N", "space_group": "Ibam", "share_of_atoms": 0.204, "formation_energy_eV_per_atom": -0.731, "structure_is_from": "the Materials Project"}, {"formula": "Se", "share_of_atoms": 0.037}], "energy_above_that_mixture_meV_per_atom": 483}, "measured": ["Measured at 153 K: a = 7.207 Å, b = 14.176 Å, c = 11.686 Å and β = 101.87° (Zuo, Acta Crystallographica E, 2013; COD 2237786). The relaxed volume is 4.8% smaller. In the measured cell, the relaxed fractional coordinates put every atom but H within 0.07 Å of its measured place, and every H within 0.20 Å. A measured place of H is often rough, above all where it was found with X-rays, which hardly see H and put it too near the atom that it is bonded to."], "notes_on_the_results": {"notes": ["DFT reaches this structure both by itself and after a learned potential has taken the relaxation's first steps. No distortion of lower symmetry was looked for, except any that an order of spins or orbitals brings, so the crystal may be unstable against one.", "The strongest bonds, judged by their lengths, form separate C₁₂H₈O₄N₂Se groups, and the shortest contact between those is H–O at 2.28 Å. Between atoms other than H it is O–O at 2.91 Å.", "No moments survive from a start with parallel spins.", "The band gap is direct, at the zone-boundary point k = (0, 1, 0). Here k is in the reciprocal axes of the conventional cell.", "In our tests on crystals of molecules, so narrow a gap in r²SCAN+rVV10 was typically 25 to 40% narrower than HSE06's, which may itself be too narrow."]}, "run_times": {"relaxation_and_ground_state": ["The learned potential PET-MAD, first guess at the structure, which DFT may not use (54 atoms): 34 s on 4 vCPUs (AMD EPYC).", "r²SCAN+rVV10 single point, 2 runs (54 atoms, spin-polarised): 12 s (16 k-points) and 16 s (24 k-points) on 16 vCPUs (AMD EPYC).", "r²SCAN+rVV10 relaxation, 4 runs (54 atoms): from 13 s (12 k-points, 7 steps) to 32 s (16 k-points, 14 steps) on 16 vCPUs (AMD EPYC), summing to 77 s.", "r²SCAN+rVV10 single point with band energies, 2 runs (54 atoms, 24 k-points): 9 s (bands at 5 k-points) and 15 s (bands at 34 k-points) on 16 vCPUs (AMD EPYC).", "Together these used 37 vCPU-minutes."]}}